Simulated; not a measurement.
{"formula": "BSe", "space_group": "P-3m1", "property": "relaxed structure and formation energy", "method": {"name": "r²SCAN+rVV10", "program": "dft", "known_error": "On layered crystals in our tests, it missed measured formation enthalpies by 0.08 eV per atom and volumes by 1.9% on average. Its competing phases and elements may have used one too. Put on one zero, their energies agreed within 0.13 meV per atom in nine of ten, but about one magnetic run in fifty ended in another state."}, "notes": ["A learned potential took the relaxation's first steps, and DFT finished it. No distortion of lower symmetry was looked for, except any that an order of spins or orbitals brings, so the crystal may be unstable against one.", "The hull is built from a list of measured and predicted phases of these elements, in the same method. Most of those were relaxed by a learned potential and then loosely by DFT, which in a few left the potential's cell as it was.", "The gap in r²SCAN+rVV10 is typically 20 to 30% too narrow, by our tests."], "values": {"formation_energy_eV_per_atom": -0.223, "energy_above_hull_meV_per_atom": 15, "cohesive_energy_eV_per_atom": 4.72, "band_gap_eV": 2.12, "gap_is_direct": false, "least_direct_gap_eV": 3.28, "density_g_per_cm3": 4.53, "volume_Å3_per_atom": 16.46, "magnetic_order": "none", "dimensions_of_bonding": 2, "is_polar": false, "nearest_neighbours_Å": {"B–B": 1.68, "B–Se": 2.09}, "neighbours": {"B": "1 B at 1.68 Å and 3 Se at 2.09 Å", "Se": "3 B at 2.09 Å"}, "lowest_mixture_of_other_formulas": [{"formula": "BSe2", "space_group": "P2_1/c", "share_of_atoms": 0.545, "formation_energy_eV_per_atom": -0.17, "structure_is_from": "the Materials Project"}, {"formula": "B7Se3", "space_group": "C2/m", "share_of_atoms": 0.455, "formation_energy_eV_per_atom": -0.203, "structure_is_from": "our own calculations"}], "energy_above_that_mixture_meV_per_atom": -38}, "structure": {"cell": {"a": 3.256, "c": 7.17}, "sites": [["B", "2c", 0, 0, 0.1172], ["Se", "2d", "1/3", "2/3", 0.2454]], "relaxed_in": "r²SCAN+rVV10", "before_relaxation": {"source": "a calculated one from the Alexandria database", "space_group": "C2/m", "cell": {"a": 5.671, "b": 3.274, "c": 8.164, "beta": 93.36}, "sites": [["B", "4i", 0.0087, 0, 0.1034], ["Se", "4i", 0.315, 0, 0.7824]]}}, "notes_on_the_results": {"notes": ["The crystal's relaxation began in space group C2/m with 4 atoms in the primitive cell, and ended within 0.03 Å of the higher symmetry of space group P-3m1.", "Through its 3 Se, B shares corners with 6 B (B–Se–B 102°).", "The strongest bonds, judged by their lengths, form layers, and the shortest contact between those is Se–Se at 4.11 Å.", "The formation energy is relative to α-rhombohedral B and trigonal Se.", "The crystal lies 15 meV per atom above another structure of this formula, one from our own calculations in space group C2/m. That structure has a formation energy of −0.238 eV per atom and 16.6 Å³ per atom, and is listed with 12 atoms in its primitive cell. On its own mesh of k-points, that structure's gap is 2.4 eV in r²SCAN+rVV10.", "No moments survive from a start with parallel spins.", "The band gap is indirect, from A to a point near k = (0.3, 0, 0.13). The least direct gap lies at a point near k = (0.1, 0, 0.46). Here k is in the reciprocal axes of the conventional cell."]}, "run_times": {"relaxation_and_ground_state": ["The learned potential PET-MAD, first guess at the structure, which DFT may not use (4 atoms): 16 s on 4 vCPUs (Intel Xeon).", "r²SCAN+rVV10 single point (4 atoms, 120 k-points, spin-polarised): 6 s on 4 vCPUs (AMD EPYC).", "r²SCAN+rVV10 relaxation, 2 runs (4 atoms): 9 s (128 k-points, 5 steps) and 10 s (120 k-points, 8 steps) on 4 vCPUs (AMD EPYC).", "r²SCAN+rVV10 relaxation (4 atoms, 576 k-points, 5 steps): 12 s on 16 vCPUs (AMD EPYC).", "r²SCAN+rVV10 single point with band energies, 6 runs (4 atoms, 128 k-points): from 5 s (bands at 15 k-points) to 9 s (bands at 266 k-points) on 4 vCPUs (AMD EPYC), summing to 40 s.", "Together these used 8.6 vCPU-minutes."]}}